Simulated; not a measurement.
{"formula": "Gd2CoSn4", "space_group": "Amm2", "property": "Mössbauer parameters", "of": {"nucleus": "155Gd"}, "method": {"name": "r²SCAN", "program": "dft", "known_error": "In our tests its isomer shifts missed 17 measured ones by 0.02 mm/s on average, of a range of 0.7."}, "notes": ["The parameters are for atoms at rest. Velocities are for the γ ray of 86.5 keV. The coupling is eQVzz, for the ground level's tabulated quadrupole moment Q of +1270 mb (Stone, IAEA, INDC(NDS)-0833, 2021). A site's number counts its element's sites in the structure's order.", "The isomer shift is against a source in SmPd₃, from the density at the nucleus by a straight line that is fitted to the measured shifts of 17 sites. Thirteen of those sites are in closely related silicides, and none is in an oxide. In our tests on three metals, Vzz was 0.4 to 1.6 times the measured one.", "Spin–orbit coupling is left out, which can move the gradients at and beside Gd and Sn. In our tests it moved some heavy elements' by next to nothing, and Bi's in Bi₂Se₃ by over half.", "The gradients are those of the magnetic state, whose order, uneven filling of the orbitals or slight distortion can give a site a gradient or an asymmetry that the structure's symmetry forbids.", "The remaining notes are on the crystal's structure and ground state.", "r²SCAN puts the magnetic metals Cr, Fe and Co too low in energy beside many of their compounds, so one that has been made can seem unstable, most of all where that element is among its competing phases.", "r²SCAN can give a metal moments that are too large, or that the real one lacks, and can choose the wrong order."], "caution": "The crystal's structure or ground state is in some doubt; see the notes after the results.", "structure": {"cell": {"a": 4.45, "b": 4.459, "c": 17.035}, "sites": [["Gd", "2a", 0, 0, 0], ["Gd", "2b", 0.5, 0, 0.209], ["Co", "2a", 0, 0, 0.7959], ["Sn", "2a", 0, 0, 0.363], ["Sn", "2a", 0, 0, 0.6516], ["Sn", "2b", 0.5, 0, 0.5389], ["Sn", "2b", 0.5, 0, 0.8616]], "relaxed_in": "r²SCAN", "starting_structure": "a calculated one, made by putting other elements into a structure from the Materials Project or the Crystallography Open Database and relaxing it with the learned potential PET-OMat"}, "values": {"sites": {"Gd1": {"isomer_shift_mm_per_s": 0.65, "quadrupole_coupling_mm_per_s": 0.55, "Vzz_1e21_V_per_m2": 1.24, "asymmetry": 0.3, "Vzz_axis": "at 44° to its shortest bond (to Sn)"}, "Gd2": {"isomer_shift_mm_per_s": 0.65, "quadrupole_coupling_mm_per_s": 0.93, "Vzz_1e21_V_per_m2": 2.1, "asymmetry": 0.5, "Vzz_axis": "at 64° to its shortest bond (to Sn)"}}, "mean_isomer_shift_mm_per_s": 0.65}, "ground_state": {"method": "r²SCAN", "program": "dft", "energy_above_hull_meV_per_atom": 35, "magnetic_order": "antiferromagnetic", "kind_of_order_is_decided_in_this_method": false}, "notes_on_the_results": {"notes": ["No hyperfine field is given, since in our tests at Eu and Gd its contact part was 3 to 8 times the whole measured field.", "The remaining notes are on the crystal's structure and ground state.", "The magnetic order is undecided, since the lowest states are too close to rank with confidence.", "In its magnetic order, a distortion shifts atoms by up to 0.02 Å, which is averaged out in the structure that is given."]}, "run_times": {"this_property": ["r²SCAN single point with electric field gradients, 2 runs (14 atoms, spin-polarised): 2.6 min (294 k-points) and 3.9 min (560 k-points) on 16 vCPUs (Intel Xeon)."]}}